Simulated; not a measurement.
{"formula": "CaAu2Zn3", "space_group": "C2/m", "property": "Bader charges", "method": {"name": "r²SCAN, with Bader's analysis of the density", "program": "our DFT code", "known_error": "In our tests on over 100 crystals, our DFT code's and VASP's mean charges of an element differed by 0.01 e in the median, and by about 0.3 e at most, in perchlorates, where our DFT code's match a calculation with all the electrons."}, "notes": ["Sites are numbered by element in the order of the structure's list, and are given only where an element's atoms differ by 0.05 e or more.", "A Bader charge is not an oxidation state: in a salt it's usually smaller, and in an alloy it also counts how the atoms share the space.", "Our own script averages the atoms' charges, and gives any maximum of the density on a bond between two like atoms of a non-metal or metalloid to those atoms.", "Electrons between the atoms, as in an electride, count as an atom's unless the density has a maximum there.", "The values leave out spin–orbit coupling."], "caution": "The crystal's structure or ground state is in some doubt; see the notes after the results.", "values": {"mean_charges_e": {"Ca": 1.47, "Au": -1.15, "Zn": 0.28}, "charges_of_unlike_sites_e": {"Au1": -1.22, "Au2": -1.09, "Zn1": 0.27, "Zn2": 0.33, "Zn3": 0.24}, "mean_basin_volumes_Å3": {"Ca": 14.9, "Au": 28.3, "Zn": 15.2}}, "structure": {"cell": {"a": 15.201, "b": 4.297, "c": 8.083, "beta": 117.54}, "sites": [["Ca", "4i", 0.147, 0, 0.0744], ["Au", "4i", 0.1911, 0, 0.6774], ["Au", "4i", 0.4807, 0, 0.8211], ["Zn", "4i", 0.0192, 0, 0.3589], ["Zn", "4i", 0.3106, 0, 0.5306], ["Zn", "4i", 0.3978, 0, 0.3131]], "relaxed_in": "r²SCAN", "starting_structure": "a calculated one from the Alexandria database"}, "ground_state": {"method": "r²SCAN", "program": "our DFT code", "energy_above_hull_meV_per_atom": 61, "magnetic_order": "none"}, "notes_on_the_results": {"notes": ["The remaining notes are on the crystal's structure and ground state.", "Another structure of this formula, one from Alexandria in space group P6/mmm, lies 56 meV per atom below the crystal."]}, "run_times": {"this_property": ["Our DFT code, r²SCAN single point with Bader charges (12 atoms, 384 k-points): 20 s on 16 vCPUs (Intel Xeon)."]}}